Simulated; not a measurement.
{"material": "amorphous As₂₉Ge₂₈Te₂₃Se₂₀", "nominal_atomic_percent": {"As": 29.0, "Ge": 28.0, "Se": 20.0, "Te": 23.0}, "how_its_cells_were_made": "A learned potential (a NEP) cooled 6 melts of about 100 atoms (starting temperature 1200 K) at 0.7 K/ps, under 0.3 GPa, and another, PET-MAD, annealed them. VASP, in r²SCAN+rVV10 without spin, then relaxed each glass's atoms and volume at 0 K. The melts were cooled under a load, which was chosen to bring six trial glasses near their measured densities. So fast a quench leaves more disorder than a real glass has, and the composition may really crystallise or unmix.", "cell": "Number 4 of 6. One cell's values scatter about the glass's.", "atoms_in_the_cell": {"As": 30, "Ge": 29, "Se": 21, "Te": 24}, "structure": {"method": "A learned potential's quench, last relaxed in r²SCAN+rVV10 by our DFT code.", "cubic_cell_side_angstrom": 14.556, "positions_angstrom": {"As": [[4.64, 7.35, 14.15], [0.56, 12.18, 4.28], [13.57, 4.19, 11.45], [1.56, 6.29, 11.97], [5.97, 9.73, 7.39], [13.88, 11.83, 0.23], [0.65, 6.18, 14.24], [7.75, 10.39, 3.2], [5.07, 10.69, 9.52], [10.09, 12.68, 3.82], [1.13, 2.8, 0.28], [9.61, 1.72, 10.72], [14.04, 7.62, 11.52], [10.81, 1.69, 6.03], [8.5, 1.43, 2.93], [10.65, 0.56, 3.8], [5.88, 5.47, 12.84], [1.8, 2.45, 4.18], [1.67, 10.09, 13.17], [11.79, 11.74, 5.44], [11.53, 1.96, 14.22], [13.11, 11.22, 11.43], [4.09, 2.15, 12.29], [0.54, 9.79, 10.99], [8.94, 6.25, 0.11], [12.61, 9.69, 0.4], [14.13, 8.63, 7.47], [4.54, 2.15, 7.66], [12.33, 10.64, 9.18], [7.02, 9.68, 13.53]], "Ge": [[8.97, 3.68, 3.91], [4.32, 8.54, 10.54], [3.88, 10.55, 6.29], [2.8, 0.73, 2.78], [0.84, 11.15, 2.06], [3.02, 8.16, 12.54], [13.49, 3.72, 7.32], [6.22, 7.26, 4.03], [2.82, 12.94, 3.55], [0.21, 8.6, 14.53], [8.37, 5.61, 2.47], [12.14, 7.96, 6.21], [11.52, 4.02, 12.81], [11.65, 14.02, 9.21], [3.93, 3.88, 3.79], [9.94, 10.89, 6.88], [3.55, 3.59, 14.44], [9.57, 0.99, 13.08], [12.67, 5.54, 5.64], [2.81, 13.59, 8.76], [1.5, 7.33, 6.31], [6.28, 7.15, 10.99], [6.18, 0.8, 12.22], [2.15, 1.71, 10.66], [7.5, 12.13, 13.89], [5.61, 2.75, 5.46], [0.44, 2.41, 12.47], [2.37, 1.92, 6.5], [5.2, 7.41, 7.64]], "Se": [[5.01, 14.41, 8.3], [3.15, 7.37, 8.85], [5.53, 9.45, 3.45], [13.92, 14.16, 3.52], [5.63, 13.05, 12.71], [0.82, 8.81, 2.26], [4.81, 4.11, 11.12], [3.1, 11.71, 1.52], [10.12, 14.33, 7.28], [6.84, 6.18, 8.86], [13.48, 12.51, 8.27], [1.24, 14.48, 7.24], [8.6, 7.31, 4.18], [5.97, 5.67, 2.29], [2.29, 9.43, 5.01], [7.43, 0.98, 10.17], [13.22, 1.68, 6.06], [7.49, 1.61, 14.05], [2.84, 11.12, 8.5], [4.65, 6.34, 5.61], [4.46, 12.6, 5.22]], "Te": [[7.81, 4.05, 6.18], [9.91, 12.93, 13.17], [2.14, 13.64, 11.24], [12.82, 2.53, 9.58], [9.38, 4.27, 11.35], [2.84, 6.18, 1.13], [11.54, 5.98, 0.01], [8.09, 9.03, 11.23], [11.91, 9.47, 4.07], [11.49, 4.42, 3.61], [13.12, 0.54, 12.69], [7.94, 11.98, 5.51], [1.49, 4.08, 7.73], [9.88, 11.84, 9.4], [8.86, 8.85, 0.66], [11.44, 9.6, 12.63], [9.9, 8.36, 7.52], [6.84, 12.53, 1.86], [6.74, 0.54, 4.65], [12.28, 13.32, 1.72], [4.85, 2.18, 1.82], [0.25, 5.96, 4.27], [13.5, 6.71, 9.13], [1.65, 0.25, 0.48]]}}, "density": {"method": "The volume that VASP's r²SCAN+rVV10 gave after the learned potential's quench.", "known_error": "It was about 4% under the measured density in 32 chalcogenide glasses and films.", "g_per_cm3": 4.89}, "thermal_conductivity": {"method": "Calculated by the harmonic theory of Allen and Feldman, in r²SCAN+rVV10 without spin, by our plane-wave PAW DFT code. That relaxed the cell's atoms again at its volume, to 0.003 eV/Å, and found its force constants by perturbation theory, at 300 eV and Γ. They were interpolated to 4×4×4 wavevectors, with the long-ranged forces of the Born charges. A mode's diffusivity sums its couplings to the others by the heat flux, and we gave that sum's delta function a Gaussian's standard deviation of 0.39 meV, which is four spacings of the lower half of the modes. The modes have Bose–Einstein statistics, and the structure is frozen at every temperature. Anharmonicity, the long free paths of sound waves, any electrons' heat and a film's interfaces are left out.", "known_error": "It usually reads low, and it failed its check on changes. For about 35 chalcogenide glasses and films at room temperature, it gave a median of about 0.75 of the measured value, and 0.6 to 1.15 for eight in ten. Most bulk selenides read about 0.7, as did Ge₂Sb₂Te₅, the best-measured film, while one laboratory's films and two Te-rich glasses mostly read high. It followed the changes among bulk Ge–Ga–Se glasses, but among like tellurides it did worse than assuming none. Other temperatures are unchecked, and many such glasses soften or crystallise below 600 K.", "at_300_k_w_per_m_k": 0.145, "along_x_y_and_z_at_300_k_w_per_m_k": [0.13, 0.165, 0.14], "by_temperature_w_per_m_k": {"100 K": 0.133, "150 K": 0.14, "200 K": 0.143, "250 K": 0.144, "300 K": 0.145, "400 K": 0.146, "500 K": 0.146, "600 K": 0.147}}, "dielectric_response": {"method": "Perturbation theory in r²SCAN+rVV10 by our DFT code, on one shifted k-point, with the ions' part from the harmonic modes at Γ. One soft mode can dominate that part in a cell.", "known_error": "These weren't checked against measurements, and defect levels in a quenched cell's gap can inflate them. In 99 chalcogenide cells the electronic constant was a median 6% above that of a method in VASP, and the static one 9%. In this cell, the program warned that the k-points may be too few for this response.", "electronic_dielectric_constant": 12.3, "static_dielectric_constant": 16.4, "mean_born_charges_e": {"As": 0.21, "Ge": 1.77, "Se": -1.53, "Te": -1.06}}, "run_times": ["r²SCAN+rVV10 relaxation, perturbation theory with a field and Allen–Feldman sums in our DFT code (104 atoms): 1,166 s on 16 vCPUs (AMD EPYC)."]}